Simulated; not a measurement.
{"material": "amorphous Hf₀.₇Al₀.₃O₁.₈₅ on monolayer WSe₂", "family": "amorphous insulators on monolayer channels", "design": {"channel": "WSe2", "host": "Hf", "guest": "Al", "share": 0.3, "nitrogen": 0}, "what": "one periodic stack of amorphous Hf₀.₇Al₀.₃O₁.₈₅ and monolayer WSe₂, with two interfaces", "formula": "Al14Hf32W12H8O89Se24", "method": "A stack is periodic, with one perfect trigonal prismatic sheet of 12 formula units between the two faces of a film of the insulator. The film was melted and quenched alone by the learned potential PET-MAD, with every mass set to 25 u, and four hydrogens on each face, which extra anions balance (two H₂O in an oxide). Restraints kept it within 21 Å, the anions apart, and each hydrogen on an anion near its face. That potential, with D3's dispersion, laid the sheet on the film and set the stack's height. Then r²SCAN+rVV10 relaxed its atoms for up to about eight steps at Γ, and r²SCAN at one other k-point lined up the sheet and the film's middle by the potentials at their atoms. The insulator's edges are medians over 6 cells of the glass alone, which PET-MAD quenched and r²SCAN relaxed. They are from PBE0 with 1/ε∞ of exact exchange, in one snapshot of PET-MAD's zero-point and 300 K vibrations. The sheet is cut from the 2H crystal, as r²SCAN+rVV10 relaxes that. Its edges are the free sheet's in HSE06, each moved as spin–orbit coupling moves r²SCAN's. The code is our DFT code, but for the crystal, the spin–orbit shifts and the glass's ε∞, which are VASP's.", "check_against_measurements": {"summary": "This method failed its check, against 20 barriers for holes by photoemission on MoS₂ and WS₂ of one or more layers. A change of insulator was 1.31 eV off (root mean square), where 0.5 was allowed and predicting no change gives 1.28. The values were 1.0 eV off, and the worst, one each of TiO₂ and ZnO, 2.5 eV. Three changes of channel on silica were 0.95 eV off, against 0.57. Six conduction edges by internal photoemission were from 0.4 eV too low to 1.4 eV too high. These figures are from before hydrogen was tethered to the anions in the melt. The channel's gap, which the barrier for electrons subtracts, is unchecked, as are the density, the permittivity and the bonds.", "properties": {}}, "caveats": ["The barriers rest on the dipoles of the film's faces, which the potential and the assumed amount of hydrogen set, and the standard errors leave that out. The potential feels no long-range field, and nothing keeps a film unpolarised. So a stack's barriers are for the film's middle, between faces whose own can differ by 2 eV. An insulator that is grown on a sheet may meet it quite differently, and its screening of the sheet's gap isn't included.", "A stack has a gap if r²SCAN gives it over 0.3 eV at its one k-point. The others are averaged in, and the mean is unsound if they are the majority.", "By our own rule, a cell is partly crystallised if its cations' strongest Bragg peak is over half a perfect crystal's. Glassy ones have 0.15 to 0.4 of it, and some lie between.", "The hybrid's gaps of these glasses can miss those of real films by about 2 eV either way. Silica's is 9.9 eV against a measured 8.9 (Afanas'ev and Stesmans, 2000).", "The quick quench leaves defects in some films, such as molecules of water, or silicon with under four anions."], "this_stack": {"electron_barrier_ev": 1.067, "hole_barrier_ev": 3.547, "r2scan_gap_at_one_k_point_ev": 2.285}, "mean_of_all_stacks": {"electron_barrier_ev": 1.638, "hole_barrier_ev": 2.976, "percent_with_a_gap": 100.0}, "partly_crystallised": false, "strongest_bragg_peak_of_the_cations": 0.233, "closest_pair_across_without_hydrogen": {"atoms": "Se–O", "angstrom": 2.9}, "hydrogens_on_no_anion": 0, "oxygens_with_two_or_more_hydrogens": 0, "quench_ps": 14.7, "structure_from_learned_potential": {"lattice_angstrom": [[11.424, 0.0, 0.0], [-5.712, 9.894, 0.0], [0.0, 0.0, 25.198]], "sites_fractional": [["W", 0.1802, 0.7222, 0.0728], ["Se", 0.8472, 0.3888, 0.0059], ["Se", 0.8451, 0.3865, 0.1375], ["W", 0.3468, 0.054, 0.0711], ["Se", 0.013, 0.7213, 0.0066], ["Se", 0.0117, 0.7206, 0.1384], ["W", 0.1797, 0.2212, 0.0709], ["Se", 0.846, 0.8873, 0.0061], ["Se", 0.8455, 0.887, 0.1383], ["W", 0.3467, 0.5559, 0.0711], ["Se", 0.0113, 0.2211, 0.0065], ["Se", 0.0133, 0.2209, 0.1374], ["W", 0.5132, 0.8877, 0.0717], ["Se", 0.18, 0.5576, 0.0069], ["Se", 0.1802, 0.5546, 0.1382], ["W", 0.5128, 0.3876, 0.0708], ["Se", 0.1784, 0.0527, 0.0055], ["Se", 0.1806, 0.0555, 0.137], ["W", 0.6797, 0.7209, 0.072], ["Se", 0.3455, 0.3881, 0.0048], ["Se", 0.3459, 0.3886, 0.1357], ["W", 0.8449, 0.0529, 0.0718], ["Se", 0.5142, 0.7217, 0.0053], ["Se", 0.5128, 0.7208, 0.1378], ["W", 0.6794, 0.2202, 0.0709], ["Se", 0.3458, 0.8864, 0.0057], ["Se", 0.3476, 0.8895, 0.138], ["W", 0.8454, 0.5541, 0.0722], ["Se", 0.5126, 0.2203, 0.0048], ["Se", 0.5136, 0.2213, 0.1364], ["W", 0.0118, 0.8872, 0.0722], ["Se", 0.6803, 0.5551, 0.0055], ["Se", 0.6776, 0.5524, 0.1377], ["W", 0.0135, 0.3891, 0.072], ["Se", 0.6799, 0.0532, 0.0052], ["Se", 0.6794, 0.0547, 0.1376], ["Hf", 0.7076, 0.351, 0.4761], ["O", 0.6726, 0.15, 0.6368], ["Hf", 0.487, 0.4608, 0.4917], ["O", 0.5292, 0.1735, 0.7158], ["O", 0.3243, 0.8106, 0.4323], ["Al", 0.9373, 0.6836, 0.8715], ["Al", 0.5605, 0.6415, 0.7209], ["Hf", 0.1281, 0.811, 0.771], ["O", 0.2697, 0.3054, 0.379], ["O", 0.4489, 0.7002, 0.3671], ["O", 0.7615, 0.4335, 0.7524], ["Hf", 0.3084, 0.958, 0.47], ["O", 0.5838, 0.8612, 0.4615], ["O", 0.8123, 0.0222, 0.6739], ["O", 0.3545, 0.6426, 0.8706], ["O", 0.7632, 0.2062, 0.4322], ["O", 0.7559, 0.406, 0.6226], ["O", 0.761, 0.176, 0.7616], ["O", 0.6707, 0.5084, 0.468], ["O", 0.5761, 0.939, 0.7263], ["Hf", 0.3494, 0.0461, 0.6754], ["O", 0.9106, 0.0587, 0.9007], ["Hf", 0.6242, 0.0405, 0.4939], ["Hf", 0.4944, 0.607, 0.6046], ["O", 0.0018, 0.5435, 0.4204], ["Hf", 0.24, 0.7393, 0.6039], ["O", 0.8117, 0.4989, 0.8778], ["O", 0.0022, 0.3253, 0.4953], ["O", 0.7401, 0.7728, 0.4357], ["O", 0.8046, 0.2415, 0.8816], ["O", 0.4363, 0.1541, 0.335], ["O", 0.1408, 0.9541, 0.8171], ["O", 0.9358, 0.3707, 0.6982], ["Al", 0.4939, 0.7559, 0.8357], ["Hf", 0.3348, 0.2126, 0.5693], ["Al", 0.8456, 0.9154, 0.8613], ["O", 0.7129, 0.382, 0.3952], ["O", 0.8745, 0.4861, 0.5182], ["O", 0.1898, 0.3415, 0.6591], ["Al", 0.6279, 0.2483, 0.5884], ["O", 0.9531, 0.5492, 0.3143], ["O", 0.5899, 0.215, 0.8305], ["O", 0.0544, 0.0877, 0.4364], ["O", 0.0246, 0.1488, 0.7219], ["O", 0.4618, 0.4926, 0.6809], ["O", 0.2112, 0.1061, 0.3002], ["Hf", 0.2902, 0.505, 0.38], ["Hf", 0.738, 0.297, 0.6951], ["O", 0.5631, 0.3119, 0.5327], ["Hf", 0.6468, 0.8447, 0.3838], ["O", 0.713, 0.6609, 0.7371], ["O", 0.4163, 0.4202, 0.5731], ["O", 0.3426, 0.9301, 0.7445], ["Al", 0.8482, 0.0746, 0.7424], ["O", 0.4574, 0.1534, 0.6093], ["O", 0.0282, 0.3337, 0.38], ["Al", 0.0293, 0.8261, 0.6589], ["O", 0.1929, 0.8898, 0.6241], ["O", 0.3643, 0.6711, 0.5781], ["Al", 0.3215, 0.3286, 0.6918], ["O", 0.4079, 0.3018, 0.2351], ["Al", 0.8896, 0.2134, 0.5422], ["O", 0.2793, 0.0686, 0.4144], ["O", 0.9646, 0.2423, 0.6042], ["O", 0.1303, 0.232, 0.8342], ["O", 0.9401, 0.6725, 0.8018], ["O", 0.1393, 0.9564, 0.7138], ["O", 0.226, 0.6298, 0.6722], ["Hf", 0.068, 0.6962, 0.3614], ["O", 0.7295, 0.2189, 0.5386], ["Hf", 0.3856, 0.727, 0.4956], ["O", 0.5784, 0.4529, 0.3267], ["O", 0.906, 0.879, 0.5119], ["Hf", 0.5419, 0.0544, 0.7784], ["Hf", 0.9326, 0.1709, 0.427], ["Hf", 0.3764, 0.7667, 0.725], ["O", 0.2097, 0.6239, 0.3554], ["O", 0.1982, 0.7086, 0.5233], ["O", 0.4693, 0.6801, 0.7692], ["Hf", 0.7118, 0.8204, 0.5195], ["Al", 0.362, 0.796, 0.3635], ["Hf", 0.0268, 0.123, 0.6416], ["O", 0.0513, 0.5333, 0.5928], ["O", 0.5392, 0.9515, 0.3621], ["O", 0.1243, 0.1215, 0.5701], ["Al", 0.8299, 0.6121, 0.7466], ["O", 0.4354, 0.9245, 0.5233], ["Hf", 0.9821, 0.2491, 0.8799], ["O", 0.0025, 0.4051, 0.8188], ["Hf", 0.1631, 0.5759, 0.8576], ["O", 0.2516, 0.5462, 0.4601], ["O", 0.3228, 0.2742, 0.4872], ["Hf", 0.0645, 0.9154, 0.5546], ["O", 0.8214, 0.0151, 0.3808], ["O", 0.8256, 0.0666, 0.5005], ["Hf", 0.8092, 0.3544, 0.8232], ["O", 0.8783, 0.791, 0.8849], ["O", 0.2669, 0.0293, 0.5346], ["O", 0.2829, 0.1827, 0.6519], ["O", 0.9796, 0.6986, 0.706], ["O", 0.295, 0.2498, 0.7532], ["O", 0.0932, 0.8496, 0.4745], ["O", 0.7478, 0.2312, 0.3209], ["O", 0.657, 0.7949, 0.8615], ["Hf", 0.0827, 0.4317, 0.6514], ["Hf", 0.9573, 0.8652, 0.428], ["Hf", 0.5928, 0.1488, 0.3682], ["O", 0.5111, 0.6441, 0.5132], ["O", 0.8851, 0.9947, 0.7958], ["Hf", 0.3944, 0.3113, 0.3123], ["Hf", 0.6787, 0.5649, 0.3882], ["Al", 0.2507, 0.0082, 0.3452], ["O", 0.2177, 0.6906, 0.7808], ["O", 0.3231, 0.4562, 0.3026], ["O", 0.5343, 0.7396, 0.6688], ["O", 0.5223, 0.119, 0.4522], ["Hf", 0.1232, 0.0957, 0.7768], ["O", 0.0721, 0.8875, 0.3622], ["O", 0.8838, 0.6762, 0.3949], ["Al", 0.8953, 0.5412, 0.5858], ["Hf", 0.6247, 0.9537, 0.6453], ["O", 0.6459, 0.9253, 0.5667], ["Al", 0.2314, 0.1892, 0.4302], ["O", 0.6929, 0.7252, 0.3358], ["O", 0.4058, 0.8865, 0.6493], ["O", 0.9739, 0.9282, 0.6288], ["O", 0.0898, 0.6861, 0.8851], ["O", 0.1138, 0.4215, 0.91], ["O", 0.6832, 0.7026, 0.5832], ["O", 0.9667, 0.7156, 0.5945], ["O", 0.5016, 0.9106, 0.8282], ["Hf", 0.067, 0.5245, 0.4886], ["Hf", 0.888, 0.3882, 0.3592], ["O", 0.2649, 0.8621, 0.3339], ["O", 0.4775, 0.5175, 0.4174], ["H", 0.6439, 0.6801, 0.3041], ["H", 0.336, 0.2205, 0.2196], ["H", 0.3476, 0.5163, 0.2728], ["H", 0.1202, 0.0858, 0.3012], ["H", 0.7916, 0.4606, 0.9132], ["H", 0.5804, 0.1851, 0.867], ["H", 0.6594, 0.7189, 0.8773], ["H", 0.215, 0.3148, 0.8295]]}, "structure_after_r2scan": {"lattice_angstrom": [[11.424, 0.0, 0.0], [-5.712, 9.894, 0.0], [0.0, 0.0, 25.198]], "sites_fractional": [["W", 0.1576, 0.75, 0.0701], ["Se", 0.8242, 0.4164, 0.0042], ["Se", 0.8234, 0.4146, 0.1354], ["W", 0.324, 0.0824, 0.0684], ["Se", 0.9907, 0.7488, 0.0037], ["Se", 0.9899, 0.7496, 0.1361], ["W", 0.1578, 0.2496, 0.0681], ["Se", 0.8225, 0.9141, 0.0031], ["Se", 0.8235, 0.9155, 0.136], ["W", 0.3233, 0.5827, 0.0687], ["Se", 0.9878, 0.2478, 0.0035], ["Se", 0.9909, 0.2489, 0.1347], ["W", 0.4904, 0.916, 0.0692], ["Se", 0.158, 0.5859, 0.0034], ["Se", 0.1578, 0.5827, 0.136], ["W", 0.49, 0.4154, 0.0687], ["Se", 0.1561, 0.0814, 0.0021], ["Se", 0.158, 0.0837, 0.1347], ["W", 0.6571, 0.7486, 0.0697], ["Se", 0.3242, 0.4169, 0.0019], ["Se", 0.3234, 0.4163, 0.1346], ["W", 0.8219, 0.0803, 0.0691], ["Se", 0.4912, 0.7495, 0.0029], ["Se", 0.4896, 0.7488, 0.1355], ["W", 0.6569, 0.2472, 0.0685], ["Se", 0.3232, 0.9147, 0.0027], ["Se", 0.3247, 0.9177, 0.1357], ["W", 0.8231, 0.5827, 0.07], ["Se", 0.4908, 0.2489, 0.002], ["Se", 0.4922, 0.2487, 0.1341], ["W", 0.9897, 0.9159, 0.0692], ["Se", 0.6573, 0.583, 0.003], ["Se", 0.6552, 0.5807, 0.136], ["W", 0.9921, 0.4175, 0.0692], ["Se", 0.6563, 0.0803, 0.0021], ["Se", 0.6567, 0.0821, 0.1356], ["Hf", 0.7122, 0.3397, 0.4767], ["O", 0.6824, 0.1427, 0.6379], ["Hf", 0.4914, 0.4495, 0.4921], ["O", 0.5385, 0.1658, 0.7167], ["O", 0.329, 0.7995, 0.4329], ["Al", 0.9573, 0.7054, 0.8739], ["Al", 0.5661, 0.6344, 0.7203], ["Hf", 0.1359, 0.8033, 0.7738], ["O", 0.2724, 0.2919, 0.38], ["O", 0.4497, 0.6875, 0.3728], ["O", 0.7692, 0.429, 0.7525], ["Hf", 0.311, 0.9443, 0.4708], ["O", 0.5888, 0.8527, 0.4623], ["O", 0.8201, 0.0084, 0.6723], ["O", 0.3663, 0.6408, 0.87], ["O", 0.7754, 0.2053, 0.4327], ["O", 0.7649, 0.3978, 0.6238], ["O", 0.7701, 0.1579, 0.7554], ["O", 0.6732, 0.4952, 0.468], ["O", 0.5794, 0.9276, 0.7254], ["Hf", 0.3578, 0.0388, 0.6774], ["O", 0.8943, 0.0674, 0.8955], ["Hf", 0.6269, 0.0284, 0.4963], ["Hf", 0.4984, 0.5964, 0.6044], ["O", 0.0044, 0.5308, 0.4226], ["Hf", 0.2491, 0.7354, 0.6029], ["O", 0.8246, 0.5288, 0.8885], ["O", 0.0073, 0.3147, 0.4964], ["O", 0.743, 0.7631, 0.4369], ["O", 0.8136, 0.2758, 0.8877], ["O", 0.4376, 0.1414, 0.334], ["O", 0.1438, 0.9455, 0.8185], ["O", 0.9507, 0.3705, 0.6979], ["Al", 0.5053, 0.752, 0.8352], ["Hf", 0.3435, 0.2024, 0.57], ["Al", 0.85, 0.9211, 0.8608], ["O", 0.7117, 0.3681, 0.3954], ["O", 0.877, 0.4769, 0.5187], ["O", 0.1977, 0.3341, 0.6593], ["Al", 0.6367, 0.2406, 0.5905], ["O", 0.9539, 0.5338, 0.3168], ["O", 0.6158, 0.2217, 0.8278], ["O", 0.0587, 0.075, 0.4376], ["O", 0.0342, 0.1387, 0.7209], ["O", 0.4668, 0.484, 0.6813], ["O", 0.2114, 0.0918, 0.3016], ["Hf", 0.2891, 0.49, 0.3813], ["Hf", 0.752, 0.2878, 0.6982], ["O", 0.5683, 0.2995, 0.5338], ["Hf", 0.6491, 0.8337, 0.3847], ["O", 0.7194, 0.6549, 0.7358], ["O", 0.4218, 0.4094, 0.5733], ["O", 0.3498, 0.9215, 0.7459], ["Al", 0.8579, 0.0626, 0.7403], ["O", 0.4657, 0.1454, 0.611], ["O", 0.0362, 0.3235, 0.3814], ["Al", 0.0413, 0.8214, 0.6613], ["O", 0.203, 0.885, 0.6259], ["O", 0.3688, 0.6606, 0.5777], ["Al", 0.3273, 0.3194, 0.6927], ["O", 0.3906, 0.2981, 0.2344], ["Al", 0.8943, 0.2029, 0.543], ["O", 0.2849, 0.0561, 0.4148], ["O", 0.9716, 0.2318, 0.6044], ["O", 0.1228, 0.229, 0.8331], ["O", 0.9368, 0.6565, 0.8049], ["O", 0.1484, 0.9491, 0.7156], ["O", 0.2304, 0.6241, 0.6707], ["Hf", 0.0696, 0.6821, 0.3628], ["O", 0.7353, 0.2085, 0.5398], ["Hf", 0.3906, 0.7147, 0.4951], ["O", 0.5771, 0.4371, 0.3263], ["O", 0.911, 0.8661, 0.5133], ["Hf", 0.5589, 0.051, 0.7781], ["Hf", 0.9384, 0.1602, 0.4285], ["Hf", 0.3819, 0.7586, 0.7242], ["O", 0.2119, 0.6115, 0.3567], ["O", 0.2051, 0.7025, 0.5226], ["O", 0.4772, 0.6754, 0.7686], ["Hf", 0.7175, 0.8101, 0.5198], ["Al", 0.3643, 0.7835, 0.3643], ["Hf", 0.0366, 0.1144, 0.6412], ["O", 0.0572, 0.5186, 0.5885], ["O", 0.5413, 0.9393, 0.3621], ["O", 0.132, 0.1111, 0.5701], ["Al", 0.8366, 0.6075, 0.7464], ["O", 0.4392, 0.9124, 0.525], ["Hf", 0.9786, 0.2615, 0.8806], ["O", 0.0035, 0.4179, 0.8207], ["Hf", 0.1774, 0.5828, 0.8586], ["O", 0.2539, 0.5333, 0.4619], ["O", 0.3291, 0.2616, 0.4876], ["Hf", 0.0714, 0.9054, 0.5557], ["O", 0.8223, 0.0064, 0.3827], ["O", 0.83, 0.0553, 0.5016], ["Hf", 0.8224, 0.3968, 0.8312], ["O", 0.9026, 0.8154, 0.8865], ["O", 0.2742, 0.0177, 0.5357], ["O", 0.2888, 0.174, 0.6525], ["O", 0.9895, 0.6946, 0.709], ["O", 0.2998, 0.2403, 0.7543], ["O", 0.0975, 0.8383, 0.4751], ["O", 0.7506, 0.2182, 0.3223], ["O", 0.6668, 0.7879, 0.8604], ["Hf", 0.0922, 0.4249, 0.6494], ["Hf", 0.9591, 0.8514, 0.4291], ["Hf", 0.593, 0.137, 0.3679], ["O", 0.5164, 0.6336, 0.513], ["O", 0.8941, 0.9838, 0.7937], ["Hf", 0.3912, 0.2984, 0.3117], ["Hf", 0.6781, 0.548, 0.3877], ["Al", 0.2527, 0.9947, 0.3455], ["O", 0.2256, 0.6825, 0.7805], ["O", 0.3245, 0.4474, 0.3045], ["O", 0.5391, 0.7301, 0.6677], ["O", 0.5284, 0.1057, 0.4523], ["Hf", 0.1274, 0.0899, 0.7795], ["O", 0.0745, 0.8746, 0.3639], ["O", 0.8841, 0.6629, 0.3961], ["Al", 0.9021, 0.5307, 0.5864], ["Hf", 0.6324, 0.946, 0.6457], ["O", 0.6494, 0.9137, 0.567], ["Al", 0.2361, 0.1759, 0.431], ["O", 0.6925, 0.7113, 0.3369], ["O", 0.4136, 0.8798, 0.649], ["O", 0.9824, 0.9182, 0.6295], ["O", 0.1114, 0.7059, 0.8792], ["O", 0.1269, 0.428, 0.9091], ["O", 0.6877, 0.6904, 0.5829], ["O", 0.9825, 0.7062, 0.5965], ["O", 0.5179, 0.9091, 0.8285], ["Hf", 0.0708, 0.5139, 0.4913], ["Hf", 0.8899, 0.3729, 0.3615], ["O", 0.2667, 0.8487, 0.3348], ["O", 0.4799, 0.5024, 0.4177], ["H", 0.6457, 0.6688, 0.3045], ["H", 0.3152, 0.2246, 0.2165], ["H", 0.3373, 0.4962, 0.272], ["H", 0.1182, 0.0689, 0.3007], ["H", 0.81, 0.4916, 0.9244], ["H", 0.6165, 0.191, 0.8637], ["H", 0.6702, 0.7153, 0.8787], ["H", 0.2102, 0.3103, 0.8325]]}, "definitions": "The barrier for holes is the channel's valence edge less the insulator's, and that for electrons is the insulator's conduction edge less the channel's. By our own rule, the glass's valence edge passes over one filled level for every 20 anions, which in oxides usually puts it 0.2 to 0.7 eV under the highest, and with nitrogen can put it further. Its conduction edge passes over up to as many empty levels that are spread over fewer than ten atoms.", "run_times": ["r²SCAN and HSE06 on the channel in our DFT code, 2 runs (3 to 12 atoms): 24 to 45 s each on 16 vCPUs (AMD EPYC, Intel Xeon).", "melt, quench and vibrations of the glass with PET-MAD, 6 runs (114 atoms): 2,317 to 2,909 s each on 4 vCPUs (AMD EPYC).", "r²SCAN relaxation of the glass in our DFT code, 6 runs (114 atoms): 196 to 564 s each on 16 vCPUs (AMD EPYC, Intel Xeon).", "levels of the glass in our DFT code, once with HSE06 and twice with dielectric-dependent PBE0, 6 runs (114 atoms): 466 to 752 s each on 16 vCPUs (AMD EPYC).", "melt and quench of the film with PET-MAD, 16 runs (143 atoms): 2,256 to 2,747 s each on 4 vCPUs (AMD EPYC).", "relaxation of the sheet on the film with PET-MAD and D3, 16 runs (179 atoms): 626 to 831 s each on 4 vCPUs (AMD EPYC).", "r²SCAN+rVV10 relaxation of the stack in our DFT code, 16 runs (179 atoms): 113 to 204 s each on 16 vCPUs (AMD EPYC, Intel Xeon)."]}